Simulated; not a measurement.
{"formula": "MgSnTeO6", "space_group": "P-31c", "property": "spin–orbit splittings at the band edges", "method": {"name": "r²SCAN with spin–orbit coupling", "program": "dft", "known_error": "In our tests on 11 semiconductors with no atom heavier than tellurium, r²SCAN's split-off energies were typically 5% under the measured ones (in Carrier and Wei, arXiv:cond-mat/0403409), while its gaps are usually too narrow, and its spin splittings have had only one test against measurement (Sakano et al., arXiv:1205.3005)."}, "notes": ["The bands, and so the gap, were made self-consistent with spin–orbit coupling, with no atom moved.", "The crystal has an inversion, which with time reversal keeps every level twofold, so no band's spins are split.", "The remaining notes are on the crystal's structure and ground state.", "The gap of an oxide of Zn, Cd, In or tetravalent Sn in r²SCAN is often half the real one."], "values": {"r²SCAN_gap_without_the_coupling_eV": 2.05, "r²SCAN_gap_with_the_coupling_eV": 2.05, "valence_top_at": "M", "conduction_bottom_at": "Γ", "valence_spin_splitting_meV": 0, "valence_spin_splitting_coefficient_α_eV_Å": 0, "conduction_spin_splitting_meV": 0, "conduction_spin_splitting_coefficient_α_eV_Å": 0}, "structure": {"cell": {"a": 5.089, "c": 8.858}, "sites": [["Mg", "2c", "1/3", "2/3", 0.25], ["Sn", "2b", 0, 0, 0], ["Te", "2d", "2/3", "1/3", 0.25], ["O", "12i", 0.0181, 0.3511, 0.63]], "relaxed_in": "r²SCAN", "starting_structure": "a calculated one from the Alexandria database"}, "ground_state": {"method": "r²SCAN", "program": "dft", "energy_above_hull_meV_per_atom": 57, "magnetic_order": "none"}, "notes_on_the_results": {"notes": ["Without the coupling, neither edge is a threefold level that lies clear of the other bands, so no split-off energy is given.", "The remaining notes are on the crystal's structure and ground state.", "The crystal lies 57 meV per atom above another structure of this formula, one built by analogy with a form of MnSnTeO₆, in space group P321."]}, "run_times": {"this_property": ["r²SCAN+SOC single point with band energies (18 atoms, 48 k-points, with a search for the band edges over many further k-points): 18 s on 16 vCPUs (Intel Xeon)."]}}